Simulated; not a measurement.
{"formula": "BaZnAsF", "space_group": "P4/nmm", "property": "point defect", "of": {"defect": "K on Ba's site"}, "method": {"name": "DD-RSH-CAM supercell at one k-point, with the atoms held where r²SCAN left them after a search in PBEsol, and corrected for its size", "program": "VASP 6.6.1, with our DFT code for the band gap and the permittivities, and pydefect 0.10.1 for the correction", "known_error": "Four deep acceptors' levels were 0.4 to 1.2 eV deeper than measured."}, "notes": ["Charges from +1 to −1 were calculated, in a supercell of 48 atoms whose images lie 9.5 Å apart. There, at one mean-value k-point, away from Γ, VASP relaxed seven defect structures with PBEsol, and then, with r²SCAN, the best at each charge that the defect held. A relaxation stops, often at its first step in the second functional, once it is predicted to gain under 4 meV more in the first or 8 meV in the second, and that gain is counted. One that runs out of steps may have up to 50 meV left. The size correction (after Kumagai and Oba) uses a static permittivity of 13.5 to 17.8 by axis.", "Only the nearest neighbours are listed, so longer bonds may be left out.", "A shallow level's depth isn't the hybrid's own, since the model takes its mass and permittivity from the study in r²SCAN. In our tests on seven alkali halides, DD-RSH-CAM's gap was within 0.45 eV of the measured one in five, and 0.8 and 1.3 eV too wide in the two fluorides. So this gap may be too wide, and levels may lie nearer one edge or both than is given."], "caution": "Some of these results are doubtful; see the notes after them.", "values": {"host_band_gap_eV": 1.45, "stable_charges": [0, -1], "transition_levels": [{"charges": "0/-1", "above_valence_band_eV": 0.04, "below_conduction_band_eV": 1.42, "kind": "shallow acceptor"}]}, "structure": {"origin_choice": 2, "cell": {"a": 4.234, "c": 9.566}, "sites": [["Ba", "2c", 0.25, 0.25, 0.3366], ["Zn", "2a", 0.75, 0.25, 0], ["As", "2c", 0.25, 0.25, 0.8455], ["F", "2b", 0.75, 0.25, 0.5]], "relaxed_in": "r²SCAN", "starting_structure": "a calculated one from the Materials Project"}, "ground_state": {"method": "r²SCAN", "program": "our DFT code", "energy_above_hull_meV_per_atom": 0, "magnetic_order": "none"}, "notes_on_the_results": {"notes": ["VASP then ran DD-RSH-CAM on two of the defect's structures and on the perfect cell, with the atoms held. Those are the states that were stable in r²SCAN or might become so, and the hybrid hasn't tested any other charge. The valence-band top is the perfect cell's highest level, moved by r²SCAN's step from its k-point to the true top, and the gap of 1.5 eV is DD-RSH-CAM's by our DFT code. DD-RSH-CAM's share of exact exchange falls from 100% at short range to 14% at long range, which is the inverse of the crystal's electronic permittivity, and is half way between at 0.4 Å.", "As the Fermi level rises through the gap, the defect's charge goes from 0 to −1. (0/−1) is shallow: no deeper state of its hole was found, and a hydrogen-like model with a calculated band mass of 0.74 free-electron masses binds it by roughly 0.038 eV. No positive state was found to be stable in the gap.", "Counting from the valence-band top, the study from r²SCAN's energies, in HSE06's gap of 1.0 eV, has (0/−1) shallow, about 0.038 eV from the valence-band top by a hydrogen-like model.", "At a charge of −1, it has 4 F at 2.66 Å and 4 As at 3.52 Å, where Ba had 4 F at 2.63 Å and 4 As at 3.46 Å.", "In DD-RSH-CAM some of the charge is in a band at a charge of 0, so that state is left out.", "These further numbers aren't settled. A state at a charge of 0 isn't counted, since some of the charge is in a band. If it is counted, then by DD-RSH-CAM's own states, at 0 and −1, (0/−1) lies 0.29 eV above the valence-band top. The energy of so spread a hole depends on the cell. At its one k-point, the perfect crystal's highest filled level lies 0.16 eV below the valence-band top, and the hole gains up to 0.26 eV by exchange with itself.", "The remaining notes are on the crystal's structure and ground state.", "At its size, the gap in r²SCAN is typically 20 to 40% too narrow, by our tests, and can be under half the real one."]}, "run_times": {"this_property": ["Our DFT code, r²SCAN DFPT permittivity and Born charges with their ground state (8 atoms, 256 k-points, further k-points of its own for the field's response): 53 s on 16 vCPUs (AMD EPYC).", "Our DFT code, RPA@r²SCAN dielectric matrix at one q-point with its ground state (8 atoms, 4 k-points, 715 empty bands, 150 eV screening cutoff): 21 s on 16 vCPUs (AMD EPYC).", "Our DFT code, DD-RSH-CAM single point (8 atoms, 147 k-points): 65 s on 16 vCPUs (AMD EPYC).", "Our DFT code, r²SCAN single point (8 atoms, 64 k-points): 8 s on 4 vCPUs (AMD EPYC).", "Our DFT code, HSE06 single point (8 atoms, 147 k-points): 38 s on 16 vCPUs (AMD EPYC).", "Our DFT code, r²SCAN single point with band energies (8 atoms, 147 k-points, bands at 4 k-points): 7 s on 4 vCPUs (AMD EPYC).", "Our DFT code, r²SCAN DFPT Γ-point phonons, permittivity and Born charges with their ground state (8 atoms, 256 k-points, further k-points of its own for the field's response): 78 s on 16 vCPUs (AMD EPYC).", "pydefect, finite-size charge corrections, 7 runs: 2 to 3 s each on 4 vCPUs, summing to 16 s.", "Its runs, timed or not, include those on the perfect crystal, and the semilocal search for the defect's structures."]}}